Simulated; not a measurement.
{"formula": "Ba3ZnSb2O9", "space_group": "P6_3/mmc", "property": "relaxed structure and ground state", "method": {"name": "r²SCAN+D3", "program": "dft", "in_general": "The crystal is relaxed with density functional theory in a plane-wave PAW code, using r²SCAN+D3, with spin. That is r²SCAN, a meta-GGA functional, with the D3(BJ) correction for dispersion forces. DFT starts from a learned potential's guess (PET-MAD or PET-OMat) where that lies near the starting structure, and from the starting structure too where the guess goes far. A few collinear magnetic orders are tried wherever a moment survives, and the relaxation keeps the starting symmetry unless such an order lowers it. All this is at 0 K, for perfectly ordered crystals, without zero-point energy, spin–orbit coupling or a Hubbard U. D3 adds an attraction between pairs of atoms, whose strength goes by their elements and their numbers of neighbours. It is used with Becke–Johnson damping and without its three-body term. D4 has one, but its pair terms differ too, since they depend on charges and have other fitted numbers. In the binding between layers, chains or molecules, that difference outweighed the triples in about half of 38 crystals that we compared. For some elements the pairs' strength can change abruptly with the number of neighbours, which put steps of up to 75 meV per atom in the energies of their measured crystals as we scaled the cells. Such steps turned up with Cr, Mn, Fe, Co, Ni, Ge, Mo, Tc, Ru, Pd, In, Sn, W, Re, Tl and Pb, though seldom with some of them."}, "values": {"volume_Å3_per_atom": 14.22, "density_g_per_cm3": 6.73, "formation_energy_eV_per_atom": -2.376, "band_gap_eV": 3.18, "least_direct_gap_eV": 3.18, "magnetic_order": "none"}, "structure": {"cell": {"a": 5.841, "c": 14.441}, "sites": [["Ba", "2b", 0, 0, 0.25], ["Ba", "4f", "1/3", "2/3", 0.0882], ["Zn", "2a", 0, 0, 0], ["Sb", "4f", "1/3", "2/3", 0.6515], ["O", "6h", 0.5179, 0.0358, 0.25], ["O", "12k", 0.1689, 0.3378, 0.584]], "relaxed_in": "r²SCAN+D3", "starting_structure": "a measured one from the Crystallography Open Database", "before_relaxation": {"space_group": "P6_3/mmc", "cell": {"a": 5.854, "c": 14.45}, "sites": [["Ba", "2b", 0, 0, 0.25], ["Ba", "4f", "1/3", "2/3", 0.0898], ["Zn", "2a", 0, 0, 0], ["Sb", "4f", "1/3", "2/3", 0.6518], ["O", "6h", 0.5191, 0.0382, 0.25], ["O", "12k", 0.1693, 0.3386, 0.5843]]}}, "measured": ["Measured at an unlisted temperature: a = 5.854 Å and c = 14.450 Å (Lufaso et al., Chemistry of Materials, 2005; COD 4000605). The relaxed volume is 0.5% smaller. In the measured cell, the relaxed fractional coordinates put every atom within 0.03 Å of its measured place."], "notes_on_the_results": {"notes": ["Relaxed Ba₃ZnSb₂O₉: space group P6_3/mmc, 30 atoms in the primitive cell, 14.22 Å³ per atom, 6.73 g/cm³", "Neighbours: Ba1 has 12 O (6 at 2.93 and 6 at 2.94 Å) [BaO₁₂ anticuboctahedron]. Ba2 has 12 O (6 at 2.92 and 6 at 2.99 Å) [BaO₁₂ cuboctahedron]. Zn has 6 O at 2.10 Å [ZnO₆ octahedron]. Sb has 6 O (3 at 1.93 and 3 at 2.07 Å) [SbO₆ octahedron, angles 78 to 97°]. O1 has 2 Sb at 2.07 Å (87° apart) and 4 Ba (2 at 2.93 and 2 at 2.99 Å). O2 has 1 Sb at 1.93 Å, 1 Zn at 2.10 Å (Sb–O–Zn 175°) and 4 Ba (2 at 2.92, 1 at 2.94 and 1 at 2.99 Å). The shortest Sb–Sb distance is 2.84 Å, Ba–Sb 3.46 Å and Ba–Zn 3.60 Å.", "Formation energy: −2.376 eV per atom, from bcc Ba (space group Im-3m), hcp Zn (space group P6_3/mmc), rhombohedral Sb (space group R-3m) and O₂ molecules.", "Magnetism: no moments survive from a start with parallel spins.", "Band gap (r²SCAN+D3): 3.18 eV, direct, at Γ."]}, "run_times": {"this_calculation": ["r²SCAN+D3 single point (30 atoms, 32 k-points, spin-polarised): 32 s on 4 vCPUs (Intel Xeon).", "r²SCAN+D3 single point (30 atoms, 147 k-points): 13 s on 16 vCPUs (Intel Xeon).", "r²SCAN+D3 relaxation (30 atoms, 32 k-points, 7 steps): 10 s on 16 vCPUs (AMD EPYC).", "r²SCAN+D3 single point with band energies (30 atoms, 32 k-points, bands at 40 k-points): 9 s on 16 vCPUs (AMD EPYC).", "r²SCAN+D3 single point with band energies (30 atoms, 32 k-points, bands at 3 k-points): 18 s on 4 vCPUs (Intel Xeon).", "s-dftd3, D3 dispersion energies at several volumes (30 atoms): 1 s on 4 vCPUs (Intel Xeon).", "Together these used 12 vCPU-minutes."]}}